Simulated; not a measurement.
{"formula": "Sc3IrGa3Sn2", "space_group": "P-62m", "property": "relaxed structure and formation energy", "method": {"name": "r²SCAN", "program": "dft", "known_error": "On alloys and other crystals with few anions or none in our tests, it missed measured formation enthalpies by 0.05 eV per atom and volumes by 1.5% on average. Its competing phases and elements may have used any of our builds. Put on one zero, their energies agreed within 0.13 meV per atom in nine of ten, but about one magnetic run in fifty ended in another state."}, "notes": ["A learned potential took the relaxation's first steps, and DFT finished it. No distortion of lower symmetry was looked for, except any that an order of spins or orbitals brings, so the crystal may be unstable against one.", "The values with spin–orbit coupling rest on a further run, with no atom moved. All the others leave it out.", "The hull is built from a list of measured and predicted phases of these elements, in the same method. Most of those were relaxed by a learned potential and then loosely by DFT, which in a few left the potential's cell as it was.", "In our tests the cohesive energies of 22 transition metals missed by 0.4 eV per atom on average, and a compound carries its elements' errors in proportion.", "The states at the Fermi level are averaged over about 0.1 eV.", "Our list of phases has no other structure of this formula, so none was compared.", "r²SCAN puts grey tin, the reference for Sn, about 0.1 eV per atom too far below white tin, the metal (against the real difference in Mehl et al., arXiv:2010.07168). So a metal's formation energy can be about 0.1 eV too high for each Sn atom, as our fit to measured intermetallics also finds, with a wide scatter. That changes its energy above the hull only where elemental Sn is a competing phase."], "structure": {"cell": {"a": 7.01, "c": 4.134}, "sites": [["Sc", "3f", 0.3863, 0, 0], ["Ir", "1a", 0, 0, 0], ["Ga", "3g", 0.772, 0, 0.5], ["Sn", "2d", "1/3", "2/3", 0.5]], "relaxed_in": "r²SCAN", "before_relaxation": {"source": "a calculated one from the Alexandria database", "space_group": "P-62m", "cell": {"a": 7.058, "c": 4.147}, "sites": [["Sc", "3f", 0.3872, 0, 0], ["Ir", "1a", 0, 0, 0], ["Ga", "3g", 0.7706, 0, 0.5], ["Sn", "2d", "1/3", "2/3", 0.5]]}}, "values": {"formation_energy_eV_per_atom": -0.7, "energy_above_hull_meV_per_atom": 28, "cohesive_energy_eV_per_atom": 4.5, "band_gap_eV": 0.0, "states_at_fermi_level_per_eV_per_atom": 0.26, "unenhanced_sommerfeld_coefficient_mJ_per_K2_per_mol_of_atoms": 0.62, "density_g_per_cm3": 7.3, "volume_Å3_per_atom": 19.55, "magnetic_order": "none", "formation_energy_with_spin_orbit_eV_per_atom": -0.698, "band_gap_with_spin_orbit_eV": 0.0, "states_at_fermi_level_with_spin_orbit_per_eV_per_atom": 0.27, "dimensions_of_bonding": 3, "is_polar": false, "nearest_neighbours_Å": {"Ir–Ga": 2.61, "Sc–Ir": 2.71, "Ga–Sn": 2.78}, "neighbours": {"Sc": "1 Ir at 2.71 Å, 4 Sn at 3.00 Å and 6 Ga (4 at 3.14 and 2 at 3.40 Å)", "Ir": "6 Ga at 2.61 Å and 3 Sc at 2.71 Å", "Ga": "2 Ir at 2.61 Å, 2 Ga at 2.77 Å, 2 Sn at 2.78 Å and 6 Sc (4 at 3.14 and 2 at 3.40 Å)", "Sn": "3 Ga at 2.78 Å and 6 Sc at 3.00 Å"}, "shortest_distances_of_other_pairs_Å": {"Sc–Sc": 3.77}, "lowest_mixture_of_other_formulas": [{"formula": "Sc3IrGa5", "space_group": "P-62m", "share_of_atoms": 0.6, "formation_energy_eV_per_atom": -0.812, "structure_is_by_analogy": true}, {"formula": "ScSn2", "space_group": "I4_1/amd", "share_of_atoms": 0.267, "formation_energy_eV_per_atom": -0.473, "structure_is_from": "the Materials Project"}, {"formula": "ScIrSn", "space_group": "P-62m", "share_of_atoms": 0.133, "formation_energy_eV_per_atom": -0.862, "structure_is_by_analogy": true}], "energy_above_that_mixture_meV_per_atom": 28}, "notes_on_the_results": {"notes": ["The formation energy is relative to hcp Sc (ferromagnetic in r²SCAN, unlike the real metal; the moments lower that metal by about 40 meV per Sc atom), fcc Ir, α-Ga and grey Sn.", "No lower state came from starting with parallel spins."]}, "run_times": {"relaxation_and_ground_state": ["The learned potential PET-MAD, first guess at the structure, which DFT may not use (9 atoms): 16 s on 4 vCPUs (AMD EPYC).", "r²SCAN single point, 5 runs (9 atoms): from 9 s (225 k-points, light settings) to 19 s (96 k-points, spin-polarised) on 4 vCPUs (AMD EPYC), summing to 81 s.", "r²SCAN relaxation (9 atoms, 243 k-points, 5 steps): 22 s on 4 vCPUs (AMD EPYC).", "r²SCAN single point with band energies (9 atoms, 360 k-points, bands at 134 k-points): 14 s on 16 vCPUs (AMD EPYC).", "r²SCAN single point with density of states (9 atoms, 112 k-points, 896-point k-mesh for the density of states): 20 s on 4 vCPUs (AMD EPYC).", "r²SCAN+SOC single point with density of states (9 atoms, 112 k-points, 896-point k-mesh for the density of states): 23 s on 16 vCPUs (AMD EPYC).", "Together these used 19 vCPU-minutes."]}}